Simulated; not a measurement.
{"formula": "C14H12N2S4", "space_group": "P2_1/c", "property": "orbital make-up of the electronic states", "method": {"name": "r²SCAN+rVV10, with Löwdin's projections of the states", "program": "our DFT code", "known_error": "In our tests on 61 crystals, our DFT code and VASP agreed within 0.05 eV on a centre and 1 point on a share nine times in ten, but another choice of orbitals often changes a share by 10 to 60% of itself, and typically moves a centre by 0.1 eV, or by 0.3 for an early metal's d and 0.7 for a metal's p."}, "notes": ["Our DFT code projects the states on free atoms' orbitals, made orthogonal by Löwdin's method, and our own script averages over energy, so counts and shares are approximate.", "A shell's centre is the mean energy of the middle 80% of its filled states, over all its element's atoms, and its marks are the means around their 10% and 90% points. Its count includes its share of the bonds, so a formally empty shell has one too.", "Energies are from the valence-band top, and states are counted down to −12 eV. A shell may have gaps between its marks, so its centre is a mean and needn't be a level. Weight in a distant band can pull a mark far out, and the centre too.", "The shares of the highest filled and the lowest empty state are means over any states that are degenerate with them. Those within 0.3 eV can differ, since a flatter band nearby can outweigh that state.", "The rest of the states lies in shells that aren't named, such as most elements' outer s, or in no orbital, as between the atoms.", "The remaining notes are on the crystal's structure and ground state.", "In a crystal of molecules, the gap in r²SCAN+rVV10 was typically 35 to 45% narrower than by G₀W₀ in our tests."], "caution": "Some of these results are doubtful; see the notes after them.", "structure": {"cell": {"a": 6.222, "b": 15.354, "c": 7.411, "beta": 91.26}, "sites": [["C", "4e", 0.01, 0.0522, 0.3473], ["C", "4e", 0.1631, 0.0036, 0.6308], ["C", "4e", 0.1749, 0.0562, 0.4777], ["C", "4e", 0.1874, 0.6438, 0.6322], ["C", "4e", 0.34, 0.587, 0.5751], ["C", "4e", 0.358, 0.1184, 0.4554], ["C", "4e", 0.4767, 0.2084, 0.9595], ["H", "4e", 0.0175, 0.0929, 0.2278], ["H", "4e", 0.0279, 0.6304, 0.6794], ["H", "4e", 0.2893, 0.0072, 0.734], ["H", "4e", 0.3213, 0.5168, 0.5688], ["H", "4e", 0.408, 0.1208, 0.3149], ["H", "4e", 0.495, 0.1018, 0.5435], ["N", "4e", 0.4702, 0.1235, 0.9776], ["S", "4e", 0.2609, 0.2265, 0.5162], ["S", "4e", 0.2826, 0.7516, 0.1206]], "relaxed_in": "r²SCAN+rVV10", "starting_structure": "a measured one from the Crystallography Open Database"}, "values": {"filled_shells": {"C 2p": {"electrons_per_atom": 2.8, "centre_eV": -5.1, "lower_mark_eV": -9.2, "upper_mark_eV": -1.3}, "H 1s": {"electrons_per_atom": 0.7, "centre_eV": -6.21, "lower_mark_eV": -10.2, "upper_mark_eV": -3.3}, "N 2p": {"electrons_per_atom": 3.5, "centre_eV": -3.76, "lower_mark_eV": -9.1, "upper_mark_eV": -1.3}, "S 3p": {"electrons_per_atom": 3.8, "centre_eV": -3.42, "lower_mark_eV": -7.6, "upper_mark_eV": -0.4}}, "shares_within_0.3_eV_of_the_valence_band_top_percent": {"S 3p": 51, "C 2p": 37, "N 2p": 8, "H 1s": 2, "the rest": 1}, "shares_within_0.3_eV_of_the_conduction_band_bottom_percent": {"C 2p": 66, "S 3p": 17, "N 2p": 4, "H 1s": 1, "the rest": 11}, "shares_of_the_highest_filled_state_percent": {"S 3p": 57, "C 2p": 30, "N 2p": 9, "H 1s": 3, "the rest": 1}, "shares_of_the_lowest_empty_state_percent": {"C 2p": 58, "S 3p": 25, "N 2p": 5, "H 1s": 1, "the rest": 11}}, "ground_state": {"method": "r²SCAN+rVV10", "program": "our DFT code", "energy_above_hull_meV_per_atom": 222, "magnetic_order": "none"}, "notes_on_the_results": {"notes": ["What a shell has below the lowest energy that is counted, as in the 2s bands of N, O and F, is left out, so its count can be short. That limit may run through a band here, so the marks and centres of H 1s may depend on it.", "The remaining notes are on the crystal's structure and ground state.", "Its volume ends 6% smaller than in the measured structure from which it began. The calculation leaves out thermal and zero-point expansion."]}, "run_times": {"this_property": ["Our DFT code, r²SCAN+rVV10 single point with density of states (64 atoms, 48 k-points, 288-point k-mesh for the density of states): 2.1 min on 16 vCPUs (AMD EPYC)."]}}